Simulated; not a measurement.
{"formula": "C8H24F6N7NiP", "space_group": "P-1", "property": "surface energy and band edges", "of": {"face": "(1 -2 1)", "terminations": ["H (out of HN), with 2 H (out of CH2) at 0.22 Å, C (out of CH) at 0.78 Å, CH (out of C2H2N) at 1.03 Å, H at 1.21 Å, H (out of CH) at 1.36 Å, F at 1.45 Å, H (out of HN) at 1.54 Å, N at 1.73 Å, C (out of CH2) at 1.84 Å, N (out of HN) at 2.08 Å and 3 H at 2.25 Å beneath it as cut", "H (out of HN), with 2 H (out of CH2) at 0.22 Å, N (out of HN) at 0.54 Å, C (out of CH) at 0.78 Å, CHN (out of C2H2N) at 1.04 Å, H at 1.21 Å, H (out of CH) at 1.35 Å, F at 1.45 Å, HN at 1.54 Å, N at 1.73 Å, C (out of CH2) at 1.84 Å, N (out of HN) at 2.08 Å and 3 H at 2.25 Å beneath it as cut"]}, "method": {"name": "r²SCAN+rVV10 on a slab", "program": "dft"}, "notes": ["The cut isn't flat, but goes round some atoms.", "The slab's two sides differ, so its energy and stress are their means, and any pair of numbers is in the order of the terminations.", "The slab is bare and stoichiometric. A learned potential (PET-OMat) chose its cut.", "The remaining notes are on the crystal's structure and ground state.", "r²SCAN makes azides too stable beside N₂. So an azide can seem stable though the real one would release energy by giving off N₂.", "Without a U, the gap in r²SCAN+rVV10 of a compound with moments on an open d shell can be several times too narrow.", "r²SCAN+rVV10 can choose the wrong magnetic order, or give one to a crystal that really has none."], "caution": "Some of these results are doubtful; see the notes after them.", "structure": {"cell": {"a": 6.262, "b": 8.582, "c": 8.578, "alpha": 115.95, "beta": 91.28, "gamma": 109.91}, "sites": [["Ni", "1a", 0, 0, 0], ["C", "2i", 0.1098, 0.3744, 0.3381], ["C", "2i", 0.1371, 0.3829, 0.0626], ["C", "2i", 0.1651, 0.2784, 0.8741], ["C", "2i", 0.4436, 0.3586, 0.2165], ["P", "1f", 0.5, 0, 0.5], ["N", "1d", 0.5, 0, 0], ["N", "2i", 0.0232, 0.0757, 0.8008], ["N", "2i", 0.1915, 0.302, 0.1715], ["N", "2i", 0.298, 0.9407, 0.9579], ["H", "2i", 0.0437, 0.6334, 0.9379], ["H", "2i", 0.0781, 0.6734, 0.6908], ["H", "2i", 0.1405, 0.9521, 0.2517], ["H", "2i", 0.0892, 0.0005, 0.7012], ["H", "2i", 0.1156, 0.3357, 0.7941], ["H", "2i", 0.158, 0.3207, 0.4216], ["H", "2i", 0.1897, 0.5286, 0.4093], ["H", "2i", 0.2461, 0.534, 0.1226], ["H", "2i", 0.3449, 0.2953, 0.8692], ["H", "2i", 0.479, 0.2871, 0.2862], ["H", "2i", 0.5278, 0.5111, 0.3021], ["H", "2i", 0.4842, 0.6803, 0.9026], ["F", "2i", 0.2426, 0.8658, 0.4958], ["F", "2i", 0.4024, 0.1557, 0.5103], ["F", "2i", 0.4426, 0.9017, 0.2861]], "relaxed_in": "r²SCAN+rVV10", "starting_structure": "a measured one from the Crystallography Open Database", "slab": {"atoms": 282, "thickness_A": 23.9, "surface_cell": {"a": 9.11, "b": 10.73, "gamma": 102.1}}}, "values": {"mean_surface_energy_J_per_m2": null, "ionisation_energy_eV": null, "electron_affinity_eV": null}, "ground_state": {"method": "r²SCAN+rVV10", "program": "dft", "energy_above_hull_meV_per_atom": 186, "magnetic_order": "antiferromagnetic"}, "notes_on_the_results": {"notes": ["As cut, the slab has an electric field inside, from a polar cut or from charge that passes between its sides, and it wasn't relaxed. Another termination of this face needn't have one. Such a field tilts a slab's levels, and makes its energy depend on its thickness. So its figures are unreliable, and none is given as a value.", "The cut breaks 1.0 Ni–N (2.10 Å) bonds per nm², besides 2.1 H···F (2.12 Å) hydrogen bonds, for the two new faces together.", "The remaining notes are on the crystal's structure and ground state.", "Its volume ends 10% smaller than in the measured structure from which it began. The calculation leaves out thermal and zero-point expansion."], "on_the_method": {"known_error": "None applies, since it gives no value."}}, "run_times": {"this_property": ["The learned potential PET-OMat, first guess at the structure, which DFT may not use (94 atoms): 51 s on 4 vCPUs (AMD EPYC).", "The learned potential PET-OMat, screening and relaxations of candidate slabs, 8 runs: from 11 s (at most 96 atoms) to 39 min (at most 200 atoms, 8 faces) on 16 vCPUs (AMD EPYC), summing to 75 min.", "r²SCAN+rVV10 relaxation in a fixed cell, 3 runs (4 k-points, spin-polarised, cell with vacuum): from 1.8 min (188 atoms, 6 steps) to 4.2 min (188 atoms, 12 steps) on 16 vCPUs (AMD EPYC), summing to 9.3 min.", "r²SCAN+rVV10 single point, 12 runs (spin-polarised): from 18 s (94 atoms, 16 k-points) to 4.5 min (282 atoms, 9 k-points, cell with vacuum) on 16 vCPUs (AMD EPYC), summing to 21 min.", "r²SCAN+rVV10 single point, 2 runs (282 atoms, spin-polarised, cell with vacuum): 11 min (42 k-points) and 13 min (36 k-points) on 32 vCPUs (Intel Xeon).", "r²SCAN+rVV10 single point with band energies, 2 runs (spin-polarised): 17 s (94 atoms, 12 k-points, bands at 1 k-point) and 4.7 min (282 atoms, 4 k-points, bands at 14 k-points, cell with vacuum) on 16 vCPUs (AMD EPYC).", "HSE06 single point with band energies (94 atoms, 12 k-points, bands at 2 k-points, spin-polarised): 86 s on 32 vCPUs (AMD EPYC).", "HSE06 single point (188 atoms, 4 k-points, spin-polarised, cell with vacuum): 8.7 min on 16 vCPUs (AMD EPYC).", "Together these used 45 vCPU-hours.", "These runs were for 4 cuts of its faces together."]}}